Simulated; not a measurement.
{"formula": "YAlIrO6", "space_group": "P-31c", "property": "band gap and magnetic moments under pressure", "method": {"name": "r²SCAN, from cells of slightly less and more volume with the shape and atoms relaxed, at 0 K", "program": "dft", "known_error": "In our tests of r²SCAN on nine mostly stiff crystals without moments, the gap's dE/d ln V was on average 1.0 eV from the measured one and its dE/dP 7 meV per GPa, though a soft crystal's error per GPa can be many times that, and those tests say nothing of a magnet's slopes."}, "notes": ["The slopes leave out spin–orbit coupling, which can change them.", "The remaining notes are on the crystal's structure and ground state.", "The magnetic orders were compared without spin–orbit coupling, which is strong on Ir, and can change which is lowest.", "r²SCAN can choose the wrong magnetic order, or give one to a crystal that really has none."], "caution": "Some of these results are doubtful; see the notes after them.", "values": {"gap_slope_with_pressure_meV_per_GPa": -3.9, "gap_slope_with_log_volume_eV": 0.64, "least_direct_gap_slope_with_log_volume_eV": 0.89, "log_moment_slope_with_log_volume": 0.09, "hydrostatic_bulk_modulus_GPa": 165}, "structure": {"cell": {"a": 5.009, "c": 9.732}, "sites": [["Y", "2b", 0, 0, 0], ["Al", "2c", "1/3", "2/3", 0.25], ["Ir", "2d", "2/3", "1/3", 0.25], ["O", "12i", 0.0043, 0.3643, 0.143]], "relaxed_in": "r²SCAN", "starting_structure": "a calculated one from the Alexandria database"}, "ground_state": {"method": "r²SCAN", "program": "dft", "energy_above_hull_meV_per_atom": 18, "band_gap_eV": 0.6, "band_gap_with_spin_orbit_eV": 0.56, "magnetic_order": "antiferromagnetic", "kind_of_order_is_decided_in_this_method": false}, "notes_on_the_results": {"notes": ["With 2% less and more volume (steps of 0.02 in ln V), and the shape and atoms relaxed, in the same magnetic order, the pressure changes by +3.43 and −3.16 GPa, which is a bulk modulus of 165 GPa. Each 1% of volume changes a by 0.23% and c by 0.54%.", "The r²SCAN gap changes by −13 meV when squeezed and by +12 meV when stretched, so dE/d ln V is 0.64 eV and dE/dP is −3.9 meV per GPa.", "The least direct gap changes by −18 meV when squeezed and by +18 meV when stretched, so its dE/d ln V is 0.89 eV and its dE/dP is −5.4 meV per GPa.", "The integral of the spin density's size, which is 0.32 μB per atom, changes by −0.18% when squeezed and by +0.18% when stretched, so d ln m/d ln V is 0.09.", "A slope of under 1 eV in the volume is within the method's error, so even its sign is unsure.", "The remaining notes are on the crystal's structure and ground state.", "The magnetic order is undecided, since the states that were compared may fill their orbitals differently.", "Without a U, the gap in r²SCAN of a compound with moments on an open d shell can be several times too narrow."]}, "run_times": {"this_property": ["r²SCAN relaxation in a fixed cell, 7 runs (36 atoms, 90 k-points, spin-polarised): from 35 s (2 steps) to 89 s (5 steps) on 16 vCPUs (AMD EPYC), summing to 7.2 min.", "r²SCAN single point with band energies, 3 runs (36 atoms, 90 k-points, bands at 64 k-points, spin-polarised): 53 s each on 16 vCPUs (AMD EPYC), summing to 2.6 min.", "Together these used 2.6 vCPU-hours."]}}